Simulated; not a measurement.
{"formula": "Cs2PuBr2Cl4", "space_group": "I4/mmm", "property": "Bader charges", "method": {"name": "r²SCAN+U (U = 1 eV on Pu), with Bader's analysis of the density", "program": "our DFT code", "known_error": "In our tests on over 100 crystals, our DFT code's and VASP's mean charges of an element differed by 0.01 e in the median, and by about 0.3 e at most, in perchlorates, where our DFT code's match a calculation with all the electrons."}, "notes": ["A Bader charge is not an oxidation state: in a salt it's usually smaller, and in an alloy it also counts how the atoms share the space.", "Our own script averages the atoms' charges, and gives any maximum of the density on a bond between two like atoms of a non-metal or metalloid to those atoms.", "The values leave out spin–orbit coupling.", "The remaining notes are on the crystal's structure and ground state.", "An order of f orbitals can distort a crystal far more here than it really does.", "r²SCAN+U can choose the wrong magnetic order, or give one to a crystal that really has none."], "caution": "The crystal's structure or ground state is in some doubt; see the notes after the results.", "structure": {"cell": {"a": 7.713, "c": 10.787}, "sites": [["Cs", "4d", 0, 0.5, 0.25], ["Pu", "2a", 0, 0, 0], ["Br", "4e", 0, 0, 0.2564], ["Cl", "8h", 0.2383, 0.2383, 0]], "relaxed_in": "r²SCAN+U (U = 1 eV on Pu)", "starting_structure": "a calculated one from the Alexandria database"}, "values": {"mean_charges_e": {"Cs": 0.89, "Pu": 2.21, "Br": -0.63, "Cl": -0.68}, "mean_basin_volumes_Å3": {"Cs": 39.8, "Pu": 18.1, "Br": 40.4, "Cl": 35.1}}, "ground_state": {"method": "r²SCAN+U", "program": "our DFT code", "energy_above_hull_meV_per_atom": 3, "magnetic_order": "antiferromagnetic", "kind_of_order_is_decided_in_this_method": false}, "notes_on_the_results": {"notes": ["The remaining notes are on the crystal's structure and ground state.", "The ground state's moments on plutonium are the spins alone, without the orbital moments that spin–orbit coupling brings. The real moments on plutonium, and their order, may be quite different, or they may vanish.", "The magnetic order is undecided, since the lowest states are too close to rank with confidence. The spins lie 7.6 Å or more apart and hardly couple, so they would be paramagnetic at all but the lowest temperatures.", "An order of the f orbitals strains the crystal by up to 1.1% and shifts atoms by up to 0.06 Å, which is averaged out in the structure that is given."]}, "run_times": {"this_property": ["Our DFT code, r²SCAN+U single point with Bader charges (18 atoms, 64 k-points, spin-polarised): 49 s on 16 vCPUs (Intel Xeon)."]}}